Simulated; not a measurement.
{"series": "O on Se in 2H-WSe₂", "what_changes": "the dopant's concentration, and with it the shape of its ordered array", "about": "These values are gathered from the members' own records, and the series may have further members that aren't given here. A pair of members is compared in the methods that have both. The methods disagree on it if two put it in opposite orders, each by more than any stated margin, and it's otherwise too close to tell if one is within that margin. Signs are counted likewise. A percentage is null where the mean size is within the margin. Agreement between methods doesn't show that they're right.", "quantities": [{"quantity": "free electrons for each dopant, with holes negative", "methods_and_checks": ["Plane-wave PAW calculations in VASP 6.6.1 (our patched build) of ordered supercells with the undoped lattice, on r²SCAN's structures (with rVV10 in a layered host), with no spin–orbit coupling. Our own script unfolds their bands onto the host's."], "members": [{"member": "1% of the Se sites (3.2×10²⁰ cm⁻³)", "r²SCAN": 0.0, "TASK": 0.0, "LAK": 0.0}, {"member": "2.08% of the Se sites (6.7×10²⁰ cm⁻³)", "note": "In TASK a band edge isn't well defined.", "HSE06": 0.0, "r²SCAN": 0.0, "TASK": 0.0, "LAK": 0.0}, {"member": "6.25% of the Se sites (2.0×10²¹ cm⁻³)", "note": "In HSE06, r²SCAN, TASK and LAK other states lie between the host's edges, so the cell's own gap is narrower.", "HSE06": 0.0, "r²SCAN": 0.0, "TASK": 0.0, "LAK": 0.0}], "agreement": {"margin": 0.15, "all methods": {"on_each_member's_sign": {"agree": 0, "disagree": 0, "too_close_to_tell": 3}, "on_each_pair's_order": {"agree": 0, "disagree": 0, "too_close_to_tell": 3}}, "TASK against r²SCAN": {"on_each_member's_sign": {"agree": 0, "disagree": 0, "too_close_to_tell": 3}, "on_each_pair's_order": {"agree": 0, "disagree": 0, "too_close_to_tell": 3}, "mean_difference": 0.0, "mean_absolute_difference_as_percent_of_the_mean_size": null, "mean_absolute_difference_in_changes_between_members_as_percent_of_their_mean_size": null}, "LAK against r²SCAN": {"on_each_member's_sign": {"agree": 0, "disagree": 0, "too_close_to_tell": 3}, "on_each_pair's_order": {"agree": 0, "disagree": 0, "too_close_to_tell": 3}, "mean_difference": 0.0, "mean_absolute_difference_as_percent_of_the_mean_size": null, "mean_absolute_difference_in_changes_between_members_as_percent_of_their_mean_size": null}, "HSE06 against r²SCAN": {"on_each_member's_sign": {"agree": 0, "disagree": 0, "too_close_to_tell": 2}, "on_each_pair's_order": {"agree": 0, "disagree": 0, "too_close_to_tell": 1}, "mean_difference": 0.0, "mean_absolute_difference_as_percent_of_the_mean_size": null, "mean_absolute_difference_in_changes_between_members_as_percent_of_their_mean_size": null}}}, {"quantity": "the gap between the cell's own filled and empty bands, at the undoped lattice, in eV", "methods_and_checks": ["Plane-wave PAW calculations in VASP 6.6.1 (our patched build) of ordered supercells with the undoped lattice, on r²SCAN's structures (with rVV10 in a layered host), with no spin–orbit coupling. Our own script unfolds their bands onto the host's. It's over the k-points that were run, and counts the dopant's own bands. It's negative where they overlap, and isn't given where the carriers are clearly free or a band is partly filled."], "members": [{"member": "1% of the Se sites (3.2×10²⁰ cm⁻³)", "r²SCAN": 1.132, "TASK": 1.389, "LAK": 1.196}, {"member": "2.08% of the Se sites (6.7×10²⁰ cm⁻³)", "note": "In TASK a band edge isn't well defined.", "HSE06": 1.481, "r²SCAN": 1.115, "TASK": 1.319, "LAK": 1.184}, {"member": "6.25% of the Se sites (2.0×10²¹ cm⁻³)", "note": "In HSE06, r²SCAN, TASK and LAK other states lie between the host's edges, so the cell's own gap is narrower.", "HSE06": 1.211, "r²SCAN": 0.858, "TASK": 0.96, "LAK": 0.936}], "agreement": {"margin": 0.01, "all methods": {"on_each_member's_sign": {"agree": 3, "disagree": 0}, "on_each_pair's_order": {"agree": 3, "disagree": 0}}, "TASK against r²SCAN": {"on_each_member's_sign": {"agree": 3, "disagree": 0}, "on_each_pair's_order": {"agree": 3, "disagree": 0}, "mean_difference": 0.188, "mean_absolute_difference_as_percent_of_the_mean_size": 18.1, "mean_absolute_difference_in_changes_between_members_as_percent_of_their_mean_size": 56.6}, "LAK against r²SCAN": {"on_each_member's_sign": {"agree": 3, "disagree": 0}, "on_each_pair's_order": {"agree": 3, "disagree": 0}, "mean_difference": 0.0703, "mean_absolute_difference_as_percent_of_the_mean_size": 6.8, "mean_absolute_difference_in_changes_between_members_as_percent_of_their_mean_size": 5.1}, "HSE06 against r²SCAN": {"on_each_member's_sign": {"agree": 2, "disagree": 0}, "on_each_pair's_order": {"agree": 1, "disagree": 0}, "mean_difference": 0.36, "mean_absolute_difference_as_percent_of_the_mean_size": 36.4, "mean_absolute_difference_in_changes_between_members_as_percent_of_their_mean_size": 5.1}}}, {"quantity": "the change in the gap between the host's band edges, at the undoped lattice, in eV", "methods_and_checks": ["Plane-wave PAW calculations in VASP 6.6.1 (our patched build) of ordered supercells with the undoped lattice, on r²SCAN's structures (with rVV10 in a layered host), with no spin–orbit coupling. Our own script unfolds their bands onto the host's. None of these functionals has the carriers' dynamical screening, which narrows a real doped crystal's gap, and only the hybrid has part of their exchange. The gap's narrowing by carriers missed our check: for Si in β-Ga₂O₃ and Zn in GaAs, HSE06 gave only about 12% of that inferred from measurements, and the meta-GGAs about 5%. For 11 isovalent dopants in tetrahedral hosts and In₂O₃, HSE06's change of gap, with the lattice free, always had the measured sign, and a median error of 0.02 eV, or 18% (15 to 34% in the meta-GGAs). It missed our check on the differences between one host's dopants. The array's shape matters. For 147 dopants in two shapes of cell, scaled to one concentration, r²SCAN's change of gap differed by a median of 0.012 eV (28% of it), and for one in ten by over 0.04 eV, or more than its own size. The edges are the host's own, at Γ and at 0.54 of the way from Γ to K, and each is the mean of any states that the dopant splits, at one k-point of the cell. Its own states, a split-off one or another valley may lie further into the gap."], "members": [{"member": "1% of the Se sites (3.2×10²⁰ cm⁻³)", "r²SCAN": -0.003, "TASK": -0.005, "LAK": -0.003}, {"member": "2.08% of the Se sites (6.7×10²⁰ cm⁻³)", "note": "In TASK a band edge isn't well defined.", "HSE06": 0.005, "r²SCAN": 0.0, "LAK": -0.001}, {"member": "6.25% of the Se sites (2.0×10²¹ cm⁻³)", "note": "In HSE06, r²SCAN, TASK and LAK other states lie between the host's edges, so the cell's own gap is narrower.", "HSE06": -0.017, "r²SCAN": -0.04, "TASK": -0.059, "LAK": -0.044}], "agreement": {"margin": 0.01, "all methods": {"on_each_member's_sign": {"agree": 1, "disagree": 0, "too_close_to_tell": 2}, "on_each_pair's_order": {"agree": 2, "disagree": 0, "too_close_to_tell": 1}}, "LAK against r²SCAN": {"on_each_member's_sign": {"agree": 1, "disagree": 0, "too_close_to_tell": 2}, "on_each_pair's_order": {"agree": 2, "disagree": 0, "too_close_to_tell": 1}, "mean_difference": -0.00167, "mean_absolute_difference_as_percent_of_the_mean_size": 11.6, "mean_absolute_difference_in_changes_between_members_as_percent_of_their_mean_size": 10.0}, "TASK against r²SCAN": {"on_each_member's_sign": {"agree": 1, "disagree": 0, "too_close_to_tell": 1}, "on_each_pair's_order": {"agree": 1, "disagree": 0}, "mean_difference": -0.0105, "mean_absolute_difference_as_percent_of_the_mean_size": 48.8, "mean_absolute_difference_in_changes_between_members_as_percent_of_their_mean_size": 45.9}, "HSE06 against r²SCAN": {"on_each_member's_sign": {"agree": 1, "disagree": 0, "too_close_to_tell": 1}, "on_each_pair's_order": {"agree": 1, "disagree": 0}, "mean_difference": 0.014, "mean_absolute_difference_as_percent_of_the_mean_size": 70.0, "mean_absolute_difference_in_changes_between_members_as_percent_of_their_mean_size": 45.0}}}, {"quantity": "the change in the gap once the lattice is free, in eV", "methods_and_checks": ["Plane-wave PAW calculations in VASP 6.6.1 (our patched build) of ordered supercells with the undoped lattice, on r²SCAN's structures (with rVV10 in a layered host), with no spin–orbit coupling. Our own script unfolds their bands onto the host's. None of these functionals has the carriers' dynamical screening, which narrows a real doped crystal's gap, and only the hybrid has part of their exchange. The gap's narrowing by carriers missed our check: for Si in β-Ga₂O₃ and Zn in GaAs, HSE06 gave only about 12% of that inferred from measurements, and the meta-GGAs about 5%. For 11 isovalent dopants in tetrahedral hosts and In₂O₃, HSE06's change of gap, with the lattice free, always had the measured sign, and a median error of 0.02 eV, or 18% (15 to 34% in the meta-GGAs). It missed our check on the differences between one host's dopants. The array's shape matters. For 147 dopants in two shapes of cell, scaled to one concentration, r²SCAN's change of gap differed by a median of 0.012 eV (28% of it), and for one in ten by over 0.04 eV, or more than its own size. The edges are the host's own, at Γ and at 0.54 of the way from Γ to K, and each is the mean of any states that the dopant splits, at one k-point of the cell. Its own states, a split-off one or another valley may lie further into the gap. To that is added the undoped host's change of gap, in r²SCAN+rVV10, under the strain that would free the doped cell."], "members": [{"member": "1% of the Se sites (3.2×10²⁰ cm⁻³)", "r²SCAN": 0.003, "TASK": 0.001, "LAK": 0.003}, {"member": "2.08% of the Se sites (6.7×10²⁰ cm⁻³)", "note": "In TASK a band edge isn't well defined.", "HSE06": 0.017, "r²SCAN": 0.012, "LAK": 0.011}, {"member": "6.25% of the Se sites (2.0×10²¹ cm⁻³)", "note": "In HSE06, r²SCAN, TASK and LAK other states lie between the host's edges, so the cell's own gap is narrower.", "HSE06": 0.006, "r²SCAN": -0.017, "TASK": -0.037, "LAK": -0.021}], "agreement": {"margin": 0.01, "all methods": {"on_each_member's_sign": {"agree": 1, "disagree": 0, "too_close_to_tell": 2}, "on_each_pair's_order": {"agree": 2, "disagree": 0, "too_close_to_tell": 1}}, "LAK against r²SCAN": {"on_each_member's_sign": {"agree": 2, "disagree": 0, "too_close_to_tell": 1}, "on_each_pair's_order": {"agree": 2, "disagree": 0, "too_close_to_tell": 1}, "mean_difference": -0.00167, "mean_absolute_difference_as_percent_of_the_mean_size": 15.6, "mean_absolute_difference_in_changes_between_members_as_percent_of_their_mean_size": 13.8}, "TASK against r²SCAN": {"on_each_member's_sign": {"agree": 1, "disagree": 0, "too_close_to_tell": 1}, "on_each_pair's_order": {"agree": 1, "disagree": 0}, "mean_difference": -0.011, "mean_absolute_difference_as_percent_of_the_mean_size": null, "mean_absolute_difference_in_changes_between_members_as_percent_of_their_mean_size": 90.0}, "HSE06 against r²SCAN": {"on_each_member's_sign": {"agree": 1, "disagree": 0, "too_close_to_tell": 1}, "on_each_pair's_order": {"agree": 1, "disagree": 0}, "mean_difference": 0.014, "mean_absolute_difference_as_percent_of_the_mean_size": 96.6, "mean_absolute_difference_in_changes_between_members_as_percent_of_their_mean_size": 62.1}}}, {"quantity": "the lattice's mean linear strain over the dopants' density, in Å³", "methods_and_checks": ["r²SCAN+rVV10 in VASP 6.6.1 (our patched build): the stress of an ordered supercell, relaxed at the undoped lattice, over the host's stiffness. Against measured lattices, for 17 dopants in Si, Ge, diamond, GaAs, GaSb and two oxides, the median error in the strain over the dopants' density was 0.25 Å³, or 9%, with every sign right, which passed our check. In those oxides, Nb's in SrTiO₃ was 1% too large, and Sn's in In₂O₃ 37% too small. It has no layered host."], "members": [{"member": "1% of the Se sites (3.2×10²⁰ cm⁻³)", "r²SCAN+rVV10": -2.75}, {"member": "2.08% of the Se sites (6.7×10²⁰ cm⁻³)", "note": "In TASK a band edge isn't well defined.", "r²SCAN+rVV10": -2.81}, {"member": "6.25% of the Se sites (2.0×10²¹ cm⁻³)", "note": "In HSE06, r²SCAN, TASK and LAK other states lie between the host's edges, so the cell's own gap is narrower.", "r²SCAN+rVV10": -3.21}]}, {"quantity": "the strain across c over the dopants' density, in Å³", "methods_and_checks": ["r²SCAN+rVV10 in VASP 6.6.1 (our patched build): the stress of an ordered supercell, relaxed at the undoped lattice, over the host's stiffness. Against measured lattices, for 17 dopants in Si, Ge, diamond, GaAs, GaSb and two oxides, the median error in the strain over the dopants' density was 0.25 Å³, or 9%, with every sign right, which passed our check. In those oxides, Nb's in SrTiO₃ was 1% too large, and Sn's in In₂O₃ 37% too small. It has no layered host."], "members": [{"member": "1% of the Se sites (3.2×10²⁰ cm⁻³)", "r²SCAN+rVV10": -5.57}, {"member": "2.08% of the Se sites (6.7×10²⁰ cm⁻³)", "note": "In TASK a band edge isn't well defined.", "r²SCAN+rVV10": -5.55}, {"member": "6.25% of the Se sites (2.0×10²¹ cm⁻³)", "note": "In HSE06, r²SCAN, TASK and LAK other states lie between the host's edges, so the cell's own gap is narrower.", "r²SCAN+rVV10": -5.44}]}, {"quantity": "the strain along c over the dopants' density, in Å³", "methods_and_checks": ["r²SCAN+rVV10 in VASP 6.6.1 (our patched build): the stress of an ordered supercell, relaxed at the undoped lattice, over the host's stiffness. Against measured lattices, for 17 dopants in Si, Ge, diamond, GaAs, GaSb and two oxides, the median error in the strain over the dopants' density was 0.25 Å³, or 9%, with every sign right, which passed our check. In those oxides, Nb's in SrTiO₃ was 1% too large, and Sn's in In₂O₃ 37% too small. It has no layered host."], "members": [{"member": "1% of the Se sites (3.2×10²⁰ cm⁻³)", "r²SCAN+rVV10": 2.89}, {"member": "2.08% of the Se sites (6.7×10²⁰ cm⁻³)", "note": "In TASK a band edge isn't well defined.", "r²SCAN+rVV10": 2.67}, {"member": "6.25% of the Se sites (2.0×10²¹ cm⁻³)", "note": "In HSE06, r²SCAN, TASK and LAK other states lie between the host's edges, so the cell's own gap is narrower.", "r²SCAN+rVV10": 1.26}]}]}